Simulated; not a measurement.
{"formula": "U2Ru2Sn", "space_group": "P4/mbm", "property": "Mössbauer parameters", "of": {"nucleus": "99Ru"}, "method": {"name": "r²SCAN", "program": "dft", "known_error": "In our tests its isomer shifts missed 11 measured ones by 0.06 mm/s on average, of a range of 1.9."}, "notes": ["The parameters are for atoms at rest. Velocities are for the γ ray of 89.4 keV. The coupling is eQVzz, for the excited level's tabulated quadrupole moment Q of +231 mb (Stone, IAEA, INDC(NDS)-0833, 2021).", "The hyperfine field rests on the calculated magnetic order, leaves out its orbital and dipolar parts, which can be as large, and isn't given as a value. In our tests on two oxides, with parallel spins, it was 0.9 and 2.9 times the measured one.", "The isomer shift is against Ru metal, from the density at the nucleus by a straight line that is fitted to the measured shifts of 11 sites. Four of those are complex ions, which we calculated in salts of our own choice. We haven't compared this nucleus's calculated couplings with measured ones.", "Spin–orbit coupling is left out, which can move the gradients at and beside U and Sn. In our tests it moved some heavy elements' by next to nothing, and Bi's in Bi₂Se₃ by over half.", "The gradients are those of the magnetic state, whose order, uneven filling of the orbitals or slight distortion can give a site a gradient or an asymmetry that the structure's symmetry forbids.", "The remaining notes are on the crystal's structure and ground state.", "A partly filled 5f shell has several states in r²SCAN, and a calculation can end in one that is up to 0.1 eV per atom above the lowest, with another gap and another ranking of the magnetic orders. In our tests, r²SCAN's volumes for metals with moments on uranium ran from 4% too small to 7% too large.", "DFT can miss strong correlation in the 5f bands of uranium, so the real states at the Fermi level may be quite different.", "r²SCAN can give a metal moments that are too large, or that the real one lacks, and can choose the wrong order."], "caution": "The crystal's structure or ground state is in some doubt; see the notes after the results.", "structure": {"cell": {"a": 7.533, "c": 3.559}, "sites": [["U", "4g", 0.1644, 0.6644, 0], ["Ru", "4h", 0.3573, 0.8573, 0.5], ["Sn", "2b", 0, 0, 0.5]], "relaxed_in": "r²SCAN", "starting_structure": "a calculated one from the Materials Project"}, "values": {"sites": {"Ru": {"isomer_shift_mm_per_s": 0.11, "quadrupole_coupling_mm_per_s": -0.91, "Vzz_1e21_V_per_m2": -11.8, "asymmetry": 0.65, "Vzz_axis": "at right angles to c", "contact_hyperfine_field_T": null}}}, "ground_state": {"method": "r²SCAN", "program": "dft", "energy_above_hull_meV_per_atom": 14, "magnetic_order": "ferromagnetic"}, "notes_on_the_results": {"notes": ["At Ru the calculation gives a contact hyperfine field of +0.9 T, counted as positive along the crystal's net spin moment.", "By Löwdin's projections, Ru's d orbitals hold 7.33 electrons, and dxy + dx²−y² − (dxz + dyz)/2 − dz² is −0.03, with z along the axis of Vzz. These counts move charge from anions to cations, so they compare only between sites with like neighbours, and to about 0.03 electron. A positive imbalance makes Vzz more positive, but uneven p orbitals, which aren't counted, often outweigh it.", "The remaining notes are on the crystal's structure and ground state.", "The ground state's moments on uranium are the spins alone, without the orbital moments that spin–orbit coupling brings. The real moments on uranium, and their order, may be quite different, and in many such metals they vanish.", "Spin–orbit coupling takes the ground state's density of states at the Fermi level from 0.97 to 1.20 per eV per atom. So large a change may come from a sharp peak, and is then unreliable."]}, "run_times": {"this_property": ["r²SCAN single point with electric field gradients, 2 runs (10 atoms, spin-polarised): 84 s (900 k-points) and 2.7 min (1,944 k-points) on 16 vCPUs (AMD EPYC).", "r²SCAN single point (10 atoms, 512 k-points, spin-polarised): 61 s on 16 vCPUs (AMD EPYC).", "Together these used 82 vCPU-minutes."]}}